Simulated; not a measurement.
{"formula": "CaSbF6", "space_group": "R-3", "property": "altermagnetism and spin splitting", "method": {"name": "r²SCAN", "program": "dft", "known_error": "Its classing of a given order agreed with a second analysis for all 137 antiferromagnets in our tests, so it is as sure as the calculated order and structure."}, "notes": ["The values leave out spin–orbit coupling.", "The remaining notes are on the crystal's structure and ground state.", "r²SCAN can choose the wrong magnetic order, or give one to a crystal that really has none."], "caution": "The crystal's structure or ground state is in some doubt; see the notes after the results.", "structure": {"cell": {"a": 5.684, "c": 15.035}, "sites": [["Ca", "3a", 0, 0, 0], ["Sb", "3b", 0, 0, 0.5], ["F", "18f", 0.0186, 0.4059, 0.2453]], "relaxed_in": "r²SCAN", "starting_structure": "a calculated one from the Materials Project"}, "values": {"is_altermagnet": false, "largest_spin_moment_within_a_sphere_μB": 0.18}, "ground_state": {"method": "r²SCAN", "program": "dft", "energy_above_hull_meV_per_atom": 155, "magnetic_order": "antiferromagnetic"}, "notes_on_the_results": {"notes": ["In the calculated order, spins are parallel out to 2.89 Å, and opposed in 2/3 of the F–F pairs at 3.17 Å and in 1/3 at 3.22 Å. The real crystal's pattern can be another.", "It isn't an altermagnet, since a translation takes one spin's atoms to the other's, which makes the two spins' bands the same at every k-point. None of the orders that were searched is one.", "The remaining notes are on the crystal's structure and ground state.", "Where a spin is spread over several atoms, as here, the gap in r²SCAN was typically about half of HSE06's in our tests.", "By the formula's charges, its Sb has a partly filled s shell, so in the real crystal those ions may split into two valences, and have no moments. In our tests the lowest forms of BaBiO₃, SrBiO₃ and BiO₂ had two Bi sites and no moments."]}}